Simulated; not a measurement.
{"formula": "LaRu4Sb12", "space_group": "Im-3", "property": "cell", "units": {"volume": "Å³ per atom", "a": "Å"}, "notes": ["A calculated cell leaves out zero-point and thermal expansion, unless its method names them.", "The starting structure is a calculated one from the Materials Project, with 17 atoms in the primitive cell.", "A method without structure_from relaxed the crystal itself. Its time sums all of its runs on this crystal, with any search of magnetic orders. A method with structure_from starts from that ground state, whose runs its time leaves out, and so does one with relaxed_again_from, which then relaxes the crystal by its own method. Runs on elements and free atoms, which many crystals share, are mostly left out too. Machines differ, so like runs' times can differ severalfold. K-points are counted before symmetry."], "calculated": {"the local density approximation": [{"method": "LDA", "program": "our DFT code", "values": {"volume": 22.95, "a": 9.206}, "vCPU_hours": 0.15, "longest_run": "Our DFT code, LDA single point with band energies (17 atoms, 5×5×5 k-mesh, bands at 43 k-points): 22 s on 4 vCPUs (Intel Xeon)"}], "GGAs": [{"method": "AM05", "program": "VASP 6.6.1", "values": {"volume": 23.34, "a": 9.258}}, {"method": "BLYP", "program": "our DFT code", "values": {"volume": 26.01, "a": 9.599}, "vCPU_hours": 0.16, "longest_run": "Our DFT code, BLYP single point with band energies (17 atoms, 5×5×5 k-mesh, bands at 35 k-points): 28 s on 4 vCPUs (Intel Xeon)"}, {"method": "PBE", "program": "our DFT code", "values": {"volume": 24.37, "a": 9.392}, "vCPU_hours": 0.15, "longest_run": "Our DFT code, PBE single point with band energies (17 atoms, 5×5×5 k-mesh, bands at 35 k-points): 23 s on 4 vCPUs (Intel Xeon)"}, {"method": "PBEsol", "program": "our DFT code", "values": {"volume": 23.41, "a": 9.267}, "vCPU_hours": 0.15, "longest_run": "Our DFT code, PBEsol single point with band energies (17 atoms, 5×5×5 k-mesh, bands at 35 k-points): 23 s on 4 vCPUs (Intel Xeon)"}, {"method": "revPBE", "program": "our DFT code", "values": {"volume": 24.72, "a": 9.437}, "vCPU_hours": 0.17, "longest_run": "Our DFT code, revPBE single point with band energies (17 atoms, 5×5×5 k-mesh, bands at 35 k-points): 26 s on 4 vCPUs (Intel Xeon)"}, {"method": "RPBE", "program": "our DFT code", "values": {"volume": 24.86, "a": 9.455}, "vCPU_hours": 0.15, "longest_run": "Our DFT code, RPBE single point with band energies (17 atoms, 5×5×5 k-mesh, bands at 35 k-points): 23 s on 4 vCPUs (Intel Xeon)"}, {"method": "PBEsol, at 300 K with vibrations, on the crystal relaxed again in that", "program": "Our DFT code; the learned potential PET-MAD; the learned potential PET-OMat", "relaxed_again_from": "r²SCAN", "calculation": "quasi-harmonic phonons", "notes": ["Learned potentials only chose its wavevectors and screened its stability."], "values": {"volume": 23.61}, "details": {"volume": "and 23.40 without them"}, "vCPU_hours": 2.0, "longest_run": "Our DFT code, PBEsol single point (34 atoms, 36 k-points): 96 s on 16 vCPUs (Intel Xeon)"}], "GGAs with dispersion forces": [{"method": "BEEF-vdW", "program": "VASP 6.6.1", "values": {"volume": 24.83, "a": 9.452}}, {"method": "optB86b-vdW", "program": "VASP 6.6.1", "values": {"volume": 23.96, "a": 9.339}}, {"method": "optB88-vdW", "program": "VASP 6.6.1", "values": {"volume": 24.5, "a": 9.408}}, {"method": "PBE+D3", "program": "our DFT code", "values": {"volume": 23.49, "a": 9.278}, "vCPU_hours": 0.17, "longest_run": "Our DFT code, PBE+D3 single point with band energies (17 atoms, 5×5×5 k-mesh, bands at 35 k-points): 27 s on 4 vCPUs (Intel Xeon)"}, {"method": "rev-vdW-DF2", "program": "VASP 6.6.1", "values": {"volume": 24.06, "a": 9.353}}, {"method": "revPBE+D3", "program": "our DFT code", "values": {"volume": 23.07, "a": 9.223}, "vCPU_hours": 0.16, "longest_run": "Our DFT code, revPBE+D3 single point with band energies (17 atoms, 5×5×5 k-mesh, bands at 43 k-points): 28 s on 4 vCPUs (Intel Xeon)"}, {"method": "rVV10", "program": "VASP 6.6.1", "values": {"volume": 25.22, "a": 9.501}}, {"method": "vdW-DF-cx", "program": "VASP 6.6.1", "values": {"volume": 23.59, "a": 9.291}}, {"method": "vdW-DF2", "program": "VASP 6.6.1", "values": {"volume": 27.12, "a": 9.733}}, {"method": "vdW-DF3-opt2", "program": "VASP 6.6.1", "values": {"volume": 23.99, "a": 9.343}}], "meta-GGAs": [{"method": "LAK", "program": "VASP 6.6.1", "values": {"volume": 25.22, "a": 9.5}}, {"method": "MS2", "program": "VASP 6.6.1", "values": {"volume": 23.62, "a": 9.295}}, {"method": "revTPSS", "program": "VASP 6.6.1", "values": {"volume": 23.46, "a": 9.274}}, {"method": "r²SCAN", "program": "our DFT code", "values": {"volume": 23.94, "a": 9.337}, "vCPU_hours": 0.2, "longest_run": "Our DFT code, r²SCAN single point (17 atoms, 5×5×5 k-mesh, spin-polarised, light settings): 21 s on 4 vCPUs (AMD EPYC)"}, {"method": "r²SCAN", "program": "VASP 6.6.1", "values": {"volume": 23.97, "a": 9.341}}, {"method": "r²SCAN+D3", "program": "our DFT code", "values": {"volume": 23.55, "a": 9.286}, "vCPU_hours": 0.22, "longest_run": "Our DFT code, r²SCAN+D3 single point (17 atoms, 3×3×3 k-mesh, spin-polarised): 26 s on 4 vCPUs (Intel Xeon)"}, {"method": "r²SCAN+D4", "program": "our DFT code", "values": {"volume": 23.69, "a": 9.304}, "vCPU_hours": 0.22, "longest_run": "Our DFT code, r²SCAN+D4 single point (17 atoms, 5×5×5 k-mesh, spin-polarised, light settings): 24 s on 4 vCPUs (Intel Xeon)"}, {"method": "r²SCAN+rVV10", "program": "our DFT code", "values": {"volume": 23.67, "a": 9.301}, "vCPU_hours": 0.33, "longest_run": "Our DFT code, r²SCAN+rVV10 single point (17 atoms, 3×3×3 k-mesh, spin-polarised): 30 s on 4 vCPUs (Intel Xeon)"}, {"method": "SCAN", "program": "VASP 6.6.1", "values": {"volume": 23.54, "a": 9.285}}, {"method": "r²SCAN, at 300 K with vibrations", "program": "Our DFT code; the learned potential PET-MAD; the learned potential PET-OMat", "structure_from": "r²SCAN", "calculation": "quasi-harmonic phonons", "notes": ["Learned potentials only chose its wavevectors and screened its stability."], "values": {"volume": 24.16}, "details": {"volume": "and 23.94 without them"}, "vCPU_hours": 2.7, "longest_run": "Our DFT code, r²SCAN single point (34 atoms, 36 k-points): 2.1 min on 16 vCPUs (AMD EPYC)"}], "hybrid functionals": [{"method": "B3LYP", "program": "our DFT code", "values": {"volume": 24.79, "a": 9.446}, "vCPU_hours": 5.1, "longest_run": "Our DFT code, B3LYP relaxation (17 atoms, 3×3×3 k-mesh, 5 steps): 6.2 min on 16 vCPUs (AMD EPYC)"}, {"method": "HSE06", "program": "our DFT code", "values": {"volume": 23.44, "a": 9.271}, "vCPU_hours": 4.3, "longest_run": "Our DFT code, HSE06 relaxation (17 atoms, 3×3×3 k-mesh, 5 steps): 7.7 min on 16 vCPUs (AMD EPYC)"}, {"method": "HSE06+D3", "program": "our DFT code", "values": {"volume": 22.41, "a": 9.133}, "vCPU_hours": 3.7, "longest_run": "Our DFT code, HSE06+D3 relaxation (17 atoms, 3×3×3 k-mesh, 6 steps): 6.0 min on 16 vCPUs (AMD EPYC)"}, {"method": "HSEsol", "program": "our DFT code", "values": {"volume": 22.92, "a": 9.202}, "vCPU_hours": 3.8, "longest_run": "Our DFT code, HSEsol relaxation (17 atoms, 3×3×3 k-mesh, 6 steps): 6.2 min on 16 vCPUs (AMD EPYC)"}, {"method": "PBE0", "program": "our DFT code", "values": {"volume": 23.41, "a": 9.267}, "vCPU_hours": 5.3, "longest_run": "Our DFT code, PBE0 relaxation (17 atoms, 3×3×3 k-mesh, 5 steps): 7.1 min on 16 vCPUs (AMD EPYC)"}, {"method": "r²SCAN0", "program": "our DFT code", "values": {"volume": 23.24, "a": 9.245}, "vCPU_hours": 4.1, "longest_run": "Our DFT code, r²SCAN0 single point (17 atoms, 3×3×3 k-mesh, spin-polarised): 6.5 min on 16 vCPUs (Intel Xeon)"}, {"method": "r²SCANh", "program": "our DFT code", "values": {"volume": 23.66, "a": 9.3}, "vCPU_hours": 5.4, "longest_run": "Our DFT code, r²SCANh single point (17 atoms, 3×3×3 k-mesh, spin-polarised): 11 min on 16 vCPUs (Intel Xeon)"}]}, "without_a_value": [{"methods": ["OFR2 in VASP"], "why": "Our set-up doesn't run it."}, {"methods": ["AFQMC on the volume, on r²SCAN in our DFT code"], "why": "Our set-up doesn't run it: AFQMC isn't set up for La, for want of an atomic dataset with which its Hartree–Fock and RPA parts are known to be sound."}]}